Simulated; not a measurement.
{"formula": "V2MoO8", "space_group": "Cmm2", "property": "piezoelectric response", "method": {"name": "r²SCAN+rVV10, from the Berry phases and stresses of strained cells, the Born charges and the vibrations at Γ, at 0 K, with the response to a field in r²SCAN", "program": "dft", "known_error": "In our tests of r²SCAN on three crystals like wurtzite, d₃₃ was 2 to 20% from the measured one, and a soft crystal's coefficients, or those whose electrons' and atoms' parts largely cancel, can be much further off."}, "notes": ["The remaining notes are on the crystal's structure and ground state.", "A real form can lie above another if it is made at high pressure or temperature. DFT can also misrank two forms, as r²SCAN puts rutile above anatase, and hcp Co above bcc.", "The gap in r²SCAN+rVV10 is typically 20 to 30% too narrow, by our tests."], "values": {"largest_longitudinal_e_C_per_m2": null, "largest_longitudinal_d_pC_per_N": null, "largest_shear_d_pC_per_N": null, "size_of_hydrostatic_d_pC_per_N": null, "largest_longitudinal_g_mV_m_per_N": null, "largest_thickness_coupling_k2_percent": null, "largest_shear_thickness_coupling_k2_percent": null, "largest_clamped_film_e31f_C_per_m2": null, "largest_harvesting_figure_GPa": null, "e_C_per_m2": null, "d_pC_per_N": null}, "structure": {"cell": {"a": 3.64, "b": 19.148, "c": 4.061}, "sites": [["V", "4e", 0, 0.1878, 0], ["Mo", "2a", 0, 0, 0.0236], ["O", "2a", 0, 0, 0.6059], ["O", "2b", 0, 0.5, 0.1215], ["O", "4e", 0, 0.0978, 0.0991], ["O", "4e", 0, 0.1869, 0.6099], ["O", "4e", 0, 0.291, 0.0839]], "relaxed_in": "r²SCAN+rVV10", "starting_structure": "a calculated one from the Materials Project"}, "ground_state": {"method": "r²SCAN+rVV10", "program": "dft", "energy_above_hull_meV_per_atom": 44, "magnetic_order": "none"}, "notes_on_the_results": {"notes": ["No reliable coefficients were found. A vibration at Γ is imaginary, at 139i cm⁻¹, so in r²SCAN+rVV10 the crystal would distort, unless zero-point motion or heat holds it. The response to a strain is given only at a minimum. That vibration's kinetic energy is 57% Mo and 39% O. Moving the atoms along the vibration at 139i cm⁻¹ would lower the space group to Cm.", "The remaining notes are on the crystal's structure and ground state.", "Another structure of this formula, one from the Materials Project in space group Cm, lies 17 meV per atom below the crystal."]}, "run_times": {"this_property": ["r²SCAN+rVV10 finite-difference Γ-point phonons with their ground state (11 atoms, 100 k-points): 6.2 min on 16 vCPUs (AMD EPYC).", "r²SCAN DFPT permittivity and Born charges with their ground state (11 atoms, 100 k-points, 120-point k-mesh for the field's response in a reduced basis): 1.8 min on 16 vCPUs (Intel Xeon).", "Together these used 2.1 vCPU-hours."]}}